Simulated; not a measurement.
{"material": "amorphous Ta₆₅Al₂₇Zr₈ oxide", "nominal_atomic_percent": {"Al": 8.46, "O": 68.65, "Ta": 20.38, "Zr": 2.51}, "how_its_cells_were_made": "The learned potential PET-MAD-S 1.6 cooled 6 melts of about 100 atoms (starting temperature 4100 to 4300 K) at 91 to 95 K/ps, with its pressure corrected to DFT's, to 45% of their starting temperature, and then to 300 K in a few ps. VASP, in r²SCAN+rVV10 without spin, then relaxed each glass's atoms and volume at 0 K. Springs kept the hot anions from pairing. So fast a quench leaves more disorder than a real glass has, and the composition may really crystallise or unmix.", "cell": "Number 6 of 6. One cell's values scatter about the glass's.", "atoms_in_the_cell": {"Al": 9, "O": 70, "Ta": 21, "Zr": 2}, "structure": {"method": "A learned potential's quench, last relaxed in r²SCAN+rVV10 by our DFT code.", "cubic_cell_side_angstrom": 11.213, "positions_angstrom": {"Al": [[6.31, 2.28, 1.67], [9.79, 4.61, 7.82], [1.26, 8.03, 8.12], [11.12, 5.8, 1.55], [8.01, 10.85, 5.92], [3.51, 3.65, 0.95], [4.93, 2.25, 10.01], [7.26, 3.23, 8.51], [1.18, 2.97, 8.12]], "O": [[10.11, 5.83, 9.03], [4.12, 0.77, 10.62], [5.11, 2.94, 0.48], [5.73, 2.34, 3.35], [7.1, 10.59, 9.92], [2.78, 8.94, 8.16], [0.09, 8.58, 9.29], [7.17, 9.08, 1.1], [0.36, 6.6, 0.0], [9.42, 9.27, 10.68], [8.06, 7.13, 3.21], [0.75, 7.84, 6.5], [7.0, 1.03, 6.36], [0.62, 0.79, 0.34], [9.57, 5.17, 2.21], [10.42, 3.7, 4.53], [7.08, 7.25, 5.71], [10.9, 0.34, 4.51], [1.3, 5.42, 4.83], [6.37, 1.79, 9.1], [5.95, 6.53, 8.39], [4.81, 5.22, 5.26], [3.74, 5.84, 7.5], [0.51, 3.21, 9.74], [9.53, 10.79, 6.74], [2.01, 10.52, 10.24], [4.32, 3.41, 8.83], [4.82, 8.01, 6.47], [0.26, 2.03, 6.74], [7.8, 4.42, 4.38], [10.15, 6.93, 4.78], [5.55, 8.95, 8.63], [2.28, 2.47, 0.5], [3.49, 1.27, 2.35], [8.86, 5.53, 6.66], [8.24, 10.55, 4.25], [3.07, 4.94, 11.13], [7.12, 0.82, 1.17], [8.47, 7.85, 8.6], [0.34, 9.35, 0.74], [2.2, 1.62, 8.6], [5.36, 7.64, 3.26], [4.06, 7.38, 10.32], [2.44, 3.55, 6.86], [9.56, 0.49, 10.6], [2.01, 6.71, 8.99], [0.22, 11.05, 8.52], [9.6, 3.68, 11.21], [7.07, 9.75, 6.87], [2.66, 7.55, 1.27], [6.55, 5.89, 1.09], [3.6, 4.04, 2.65], [2.84, 7.37, 4.54], [1.94, 2.58, 4.43], [2.66, 10.24, 1.73], [10.12, 2.12, 2.21], [8.84, 6.58, 0.12], [4.56, 2.64, 5.52], [7.6, 3.5, 1.72], [8.89, 3.17, 8.06], [0.65, 4.21, 1.34], [7.18, 4.3, 9.96], [1.78, 10.78, 6.56], [0.57, 6.97, 2.66], [0.22, 4.36, 7.25], [0.93, 9.11, 3.87], [4.28, 0.08, 7.88], [6.31, 3.72, 7.04], [8.28, 1.94, 3.98], [9.45, 10.61, 1.83]], "Ta": [[4.6, 7.02, 4.92], [11.01, 10.49, 10.34], [9.17, 3.53, 3.09], [9.84, 7.4, 9.92], [2.64, 0.54, 0.54], [8.05, 4.8, 0.27], [0.87, 3.79, 5.47], [6.9, 7.89, 7.6], [6.77, 7.49, 2.01], [1.47, 8.8, 2.04], [3.7, 2.52, 3.68], [4.28, 4.09, 7.08], [0.81, 7.36, 4.7], [2.37, 6.58, 10.88], [0.09, 2.79, 0.26], [8.07, 10.64, 0.27], [2.49, 11.04, 8.36], [9.43, 0.43, 3.32], [0.02, 0.23, 6.43], [8.46, 6.17, 5.0], [4.13, 7.49, 8.46]], "Zr": [[6.17, 11.05, 8.23], [6.64, 2.69, 5.25]]}}, "density": {"method": "The volume that VASP's r²SCAN+rVV10 gave after the learned potential's quench.", "known_error": "It was 4% from the measured density (root mean square) in 45 oxide glasses and dense films.", "g_per_cm3": 6.29}, "thermal_conductivity": {"method": "Calculated by the harmonic theory of Allen and Feldman, in r²SCAN+rVV10 without spin, by our plane-wave PAW DFT code. That relaxed the cell's atoms again at its volume, to 0.003 eV/Å, and found its force constants by perturbation theory, at 500 eV and Γ. They were interpolated to 4×4×4 wavevectors, with the long-ranged forces of the Born charges. A mode's diffusivity sums its couplings to the others by the heat flux, and we gave that sum's delta function a Gaussian's standard deviation of 1.2 meV, which is four spacings of the lower half of the modes. The modes have Bose–Einstein statistics, and the structure is frozen at every temperature. Anharmonicity, the long free paths of sound waves, any electrons' heat and a film's interfaces are left out.", "known_error": "It usually reads low, and it failed its check on films. For about 55 bulk oxide glasses at room temperature, it gave a median 0.8 of the measured value, and 0.65 to 1.1 for eight in ten. About a quarter of those were measured as diffusivities, which we multiplied by our own heat capacities. For 19 oxide and nitride films the median was 0.8 too, but that range was 0.5 to 1.6, and it predicted the changes between one laboratory's films no better than assuming none. In–Zn and In–Ga–Zn oxides read 0.45 to 0.75, and no oxide of Hf or Zr could be checked. Other temperatures are nearly unchecked, and the cold values can be much lower still, as Si₃N₄'s was at 100 K.", "at_300_k_w_per_m_k": 0.658, "along_x_y_and_z_at_300_k_w_per_m_k": [0.689, 0.624, 0.662], "by_temperature_w_per_m_k": {"100 K": 0.329, "150 K": 0.453, "200 K": 0.542, "250 K": 0.608, "300 K": 0.658, "400 K": 0.725, "500 K": 0.765, "600 K": 0.79}}, "dielectric_response": {"method": "Perturbation theory in r²SCAN+rVV10 by our DFT code, on a shifted 2×2×2 mesh, with the ions' part from the harmonic modes at Γ. One soft mode can dominate that part in a cell.", "known_error": "These weren't themselves checked against measurements. In 356 oxide cells both constants were a median 2% above those of a method in VASP, whose static constant erred by about 25% against measured oxides. That one was 1.6 to 1.8 times too high for five of nine films with much La or Zr, and only 0.4 to 0.6 of the four highest measured constants, those of Nb₂O₅, SrTa₂O₆, LaLuO₃ and a bismuth borate.", "electronic_dielectric_constant": 3.75, "static_dielectric_constant": 13.8, "mean_born_charges_e": {"Al": 3.14, "O": -2.27, "Ta": 5.73, "Zr": 5.25}}, "run_times": ["r²SCAN+rVV10 relaxation, perturbation theory with a field and Allen–Feldman sums in our DFT code (102 atoms): 608 s on 16 vCPUs (AMD EPYC)."]}